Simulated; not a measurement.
{"formula": "La2PdPtGe4", "space_group": "Amm2", "property": "plasma frequency and Fermi velocity", "method": {"name": "r²SCAN", "program": "The DFT code and BoltzTraP2 26.3.1", "known_error": "In our tests on 28 metals, its plasma frequencies missed the measured ones by 13% in the median and were mostly too high, most of all in the magnets Fe and FeSn, at 1.7 and 2.6 times the measured."}, "notes": ["BoltzTraP2 interpolated the bands from 216 irreducible k-points. The sums over the Fermi surface are at 300 K, without spin–orbit coupling. The plasma frequency is Drude's, unscreened. All electrons are taken to have one mean free path λ, which isn't calculated. Correlations that make electrons heavier are left out."], "values": {"plasma_frequency_eV": 4.06, "rms_fermi_velocity_1e5_m_per_s": 6.38, "resistivity_times_mean_free_path_1e-16_ohm_m2": 20.0, "lowest_plasma_frequency_eV": 2.7, "highest_plasma_frequency_eV": 4.74, "resistivity_times_mean_free_path_along_best_axis_1e-16_ohm_m2": 15.4, "resistivity_times_mean_free_path_along_worst_axis_1e-16_ohm_m2": 41.8}, "structure": {"cell": {"a": 4.43, "b": 4.41, "c": 17.358}, "sites": [["La", "2a", 0, 0, 0], ["La", "2b", 0.5, 0, 0.2169], ["Pd", "2a", 0, 0, 0.786], ["Pt", "2b", 0.5, 0, 0.4292], ["Ge", "2a", 0, 0, 0.3579], ["Ge", "2a", 0, 0, 0.6437], ["Ge", "2b", 0.5, 0, 0.5711], ["Ge", "2b", 0.5, 0, 0.8566]], "relaxed_in": "r²SCAN", "starting_structure": "a calculated one from the Open Quantum Materials Database"}, "ground_state": {"method": "r²SCAN", "program": "dft", "energy_above_hull_meV_per_atom": 1, "magnetic_order": "none"}, "notes_on_the_results": {"notes": ["The plasma frequency is 4.74 eV along b, 4.44 along a and 2.70 along c, with a root mean square of 4.06. On their own k-mesh, these sums have 0.33 states per eV and atom at the Fermi level.", "The resistivity times λ is 15.4 × 10⁻¹⁶ Ω m² along b, 16.4 along a and 41.8 along c, with a harmonic mean of 20.0."]}, "run_times": {"this_property": ["r²SCAN single point with band energies (8 atoms, 280 k-points, bands at 112 k-points): 37 s on 4 vCPUs (AMD EPYC).", "r²SCAN single point with band energies, 2 runs (8 atoms, 280 k-points): 18 s (bands at 216 k-points) and 22 s (bands at 320 k-points) on 16 vCPUs (AMD EPYC).", "BoltzTraP2, band interpolation and Boltzmann transport, 2 runs (8 atoms, 5 bands): 5 s (112 irreducible k-points) and 5 s (216 irreducible k-points) on 4 vCPUs (Intel Xeon).", "Together these used 14 vCPU-minutes."]}}